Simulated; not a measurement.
{"formula": "BeSO4", "space_group": "I-4", "property": "band gap", "method": {"name": "HSE06, without phonons or spin–orbit coupling, but for the values that name the coupling", "program": "dft"}, "notes": ["Coordinates of k are in the reciprocal axes of the conventional cell."], "values": {"band_gap_eV": 9.14, "gap_type": "indirect", "valence_top_at": "zone-boundary point k = (0.5, 0, 0.5)", "conduction_bottom_at": "Γ", "least_direct_gap_eV": 9.35, "least_direct_gap_at": "Γ", "band_gap_with_spin_orbit_eV": 9.14}, "structure": {"cell": {"a": 4.494, "c": 6.913}, "sites": [["Be", "2a", 0, 0, 0], ["S", "2c", 0, 0.5, 0.25], ["O", "8g", 0.1371, 0.2665, 0.13]], "relaxed_in": "r²SCAN", "starting_structure": "a measured one from the Crystallography Open Database"}, "ground_state": {"method": "r²SCAN", "program": "dft", "energy_above_hull_meV_per_atom": 0, "band_gap_eV": 7.89, "magnetic_order": "none"}, "notes_on_the_results": {"notes": ["Spin–orbit coupling doesn't change the gap in r²SCAN on this structure, and so is taken not to change HSE06's."], "on_the_method": {"known_error": "In our tests on 19 crystals other than halides to which it gave over 6 eV, HSE06 missed the measured gap, mostly an edge of absorption, by 0.65 eV on average, and was usually too narrow."}}, "run_times": {"this_property": ["HSE06 single point with band energies (6 atoms, 75 k-points, bands at 5 k-points): 7 s on 16 vCPUs (AMD EPYC).", "r²SCAN+SOC single point with band energies (6 atoms, 5×5×5 k-mesh, with a search for the band edges over many further k-points): 5 s on 16 vCPUs (AMD EPYC).", "Together these used 3.2 vCPU-minutes.", "Of these, the runs added for a study of the band edges with spin–orbit coupling (methods run: r²SCAN+SOC) used 80 vCPU-seconds.", "A calculation may also rest on runs that weren't added for it."]}}